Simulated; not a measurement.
{"material": "P6/mmm YSi₂(10-11) on P6₃/mmc Er(0001)", "family": "joints between two conductors", "design": {"substrate": "Er", "film": "YSi2 P6/mmm", "fit": 1}, "method": "One abrupt interface between two stoichiometric slabs in vacuum, at 0 K, with the film strained to the substrate. Indices are on the axes of each space group's standard setting. Each crystal was relaxed beforehand in r²SCAN+rVV10 in VASP. The learned potential PET-MAD ranked its faces and endings, and with D3 chose the arrangement, and but for magnetic metals and some other magnets set the film's thinning and inner displacements and each slab's far face, which DFT holds as they are. r²SCAN+rVV10 in our DFT code (PAW, 480 eV, dipole correction) relaxed up to 6 Å on each side of the interface, and the same atoms of each slab alone, for up to three pairs of endings. The values are those of the pair with the highest work of separation less the cost of its two cuts, which is the potential's less what the bare slabs gain in DFT.", "check_against_measurements": {"summary": "The works were compared with published values for 30 pairs. The 6 pairs of solid elements, whose values rest on estimated surface energies, were 0.27 J/m² off (root mean square), but the 24 of a metal on a carbide, nitride or boride, mostly measured as liquid drops and then raised by 28% (the median by which the solid metals' calculated surface energies exceed their liquids' measured surface tensions), were 1.3 J/m² too high on average, and their differences hardly beat predicting none (1.15 against 1.26 J/m²). The work functions of 41 faces, nearly all of elements, were 0.31 eV off, and 0.11 eV too low on average. Works between other compounds, and the distance, are unchecked. About a fifth of the library was added after this comparison: most of its magnets, ordered alloys and semimetals, every crystal of over 24 atoms, and those with Pr, Nd or a noble gas.", "properties": {"work of separation": {"bar": "missed, with an error in a change of 1.18 J/m², against a bar of 0.45 and 1.44 for predicting no change", "least_change_taken_as_resolved": "1.45 J/m²"}, "contact potential": {"bar": "missed, with an error in a change of 0.41 eV, against a bar of 0.30 and 0.82 for predicting no change", "least_change_taken_as_resolved": "0.45 eV"}}}, "known_limit": "Where our DFT code holds a lanthanide's 4f shell in the core, it uses pslibrary's PAW files with an added f projector. That projector was set by agreement with VASP, so a repeat in VASP isn't wholly independent.", "warnings": ["The 4f electrons of Er are held in the core, as for a trivalent atom, by pslibrary's PAW files with an added f projector that was set by agreement with VASP.", "Nothing tests how far the two crystals would react in time, or whether this interface could be grown. Other faces, endings or oxygen contents can give very different values."], "caution": "Some of these results are doubtful; see the notes after them.", "substrate": {"formula": "Er", "space_group": "P6_3/mmc", "lattice_lengths_A": [3.568, 3.568, 5.516], "face": "(0001)", "cells_in_the_ending": 1, "outer_planes_before_relaxing": "Er, Er at 2.8 Å", "bare_work_function_eV": 3.39}, "film": {"formula": "YSi2", "space_group": "P6/mmm", "lattice_lengths_A": [4.067, 4.067, 3.975], "face": "(10-11)", "cells_in_the_ending": 1, "outer_planes_before_relaxing": "Si, Y at 0.4 Å, Si at 0.9 Å, Si at 2.6 Å", "on_the_relaxed_bare_face": "each element's outermost atom lies at a depth of 0.0 Å for Si and 0.7 Å for Y", "note": "The lattice lengths are the unstrained crystal's, and the bare levels the strained film's.", "bare_work_function_eV": 4.11}, "fit": "6 cells of YSi₂(10-11) on 12 of Er(0001), with [10-1-2] along [1-210], in 132.3 Å² and 150 atoms; the film is strained by +1.3% and +0.8% in the plane and −0.6% along its normal", "values": {"work_of_separation_J_per_m2": 2.4, "shortest_distance_across_A": 2.81, "contact_potential_eV": 0.72}, "standard_errors": {}, "definitions": {"work_of_separation_J_per_m2": "The energy to part the interface into two relaxed slabs, with the film still strained.", "shortest_distance_across_A": "The shortest distance between an atom of the substrate and one of the film.", "contact_potential_eV": "The film's work function less the substrate's, on the bare faces that join."}, "search": ["the learned potential PET-MAD, with D3's dispersion, relaxed 32 placings, and has a work of separation of 2.34 J/m² for this one", "Er ends, before relaxing and in one cell of its face, in Er, Er at 2.8 Å", "YSi₂ ends, before relaxing and in one cell of its face, in Si, Y at 0.4 Å, Si at 0.9 Å, Si at 2.6 Å", "the potential has no spin, and was given Y in place of Er"], "other_endings": [], "bonding": "shortest distance across 2.81 Å (Si–Er, the film's atom first); contacts within 1.17 times their covalent radii and 0.7 Å of both atoms' shortest: Si–Er 19.6 per nm² at 2.81–3.35 Å, Y–Er 3.8 per nm² at 3.28–3.66 Å", "structure": {"cell_A": [[-5.353, -9.271, 0.0], [10.705, -6.181, 0.0], [0.0, 0.0, 38.4]], "symbols": "Er Er Er Er Er Er Er Er Er Er Er Er Er Er Er Er Er Er Er Er Er Er Er Er Er Er Er Er Er Er Er Er Er Er Er Er Er Er Er Er Er Er Er Er Er Er Er Er Er Er Er Er Er Er Er Er Er Er Er Er Si Y Si Si Y Si Si Y Si Si Y Si Si Y Si Si Y Si Si Y Si Si Y Si Si Y Si Si Y Si Si Y Si Si Y Si Si Y Si Si Y Si Si Y Si Si Y Si Si Y Si Si Y Si Si Y Si Si Y Si Si Y Si Si Y Si Si Y Si Si Y Si Si Y Si Si Y Si Si Y Si Si Y Si Si Y Si Si Y Si", "substrate_atoms": 60, "positions_from_the_learned_potential_A": [[0.0, -8.25, 6.52], [-1.78, -7.21, 9.3], [-0.0, -8.24, 12.18], [-1.81, -7.21, 15.17], [0.21, -8.09, 18.11], [-1.78, -5.16, 6.52], [7.14, -10.3, 9.3], [-1.78, -5.15, 12.18], [7.12, -10.29, 15.19], [-2.13, -5.19, 18.41], [5.35, -11.34, 6.52], [3.57, -10.3, 9.3], [5.35, -11.33, 12.18], [3.58, -10.3, 14.97], [5.14, -11.55, 17.88], [3.57, -8.25, 6.52], [1.78, -7.21, 9.3], [3.57, -8.24, 12.18], [1.77, -7.18, 14.98], [3.53, -8.2, 17.66], [1.78, -5.16, 6.52], [0.0, -4.12, 9.3], [1.78, -5.15, 12.18], [-0.03, -4.19, 15.08], [1.89, -5.1, 17.98], [0.0, -2.07, 6.52], [8.92, -7.21, 9.3], [-0.0, -2.06, 12.18], [8.85, -7.23, 15.15], [-0.15, -2.29, 17.89], [7.14, -8.25, 6.52], [5.35, -7.21, 9.3], [7.14, -8.24, 12.18], [5.38, -7.13, 15.03], [6.73, -8.13, 18.07], [5.35, -5.16, 6.52], [3.57, -4.12, 9.3], [5.35, -5.15, 12.18], [3.59, -4.12, 15.03], [5.32, -4.9, 18.13], [3.57, -2.07, 6.52], [1.78, -1.03, 9.3], [-1.78, -11.33, 12.18], [1.72, -1.07, 15.01], [3.57, -2.08, 17.7], [-3.57, -8.25, 6.52], [5.35, -13.39, 9.3], [-3.57, -8.24, 12.18], [5.37, -13.49, 15.12], [-3.33, -8.5, 18.03], [8.92, -5.16, 6.52], [7.14, -4.12, 9.3], [3.57, -14.42, 12.18], [1.85, -13.36, 15.2], [8.99, -5.44, 18.39], [1.78, -11.34, 6.52], [0.0, -10.3, 9.3], [1.78, -11.33, 12.18], [0.04, -10.24, 15.06], [1.78, -11.16, 17.99], [-3.32, -6.71, 31.88], [-0.45, -5.85, 31.2], [-1.99, -8.52, 31.08], [-1.78, -4.05, 29.13], [-3.34, -6.75, 28.72], [-0.4, -5.78, 28.3], [-1.2, -7.16, 26.56], [-1.84, -4.15, 26.13], [-3.37, -6.81, 25.7], [-4.09, -8.23, 23.98], [-1.21, -7.24, 23.5], [-1.83, -4.19, 23.23], [-2.48, -5.47, 21.38], [7.62, -8.69, 21.18], [-1.5, -7.38, 20.29], [1.14, -3.1, 31.88], [-1.34, -11.52, 31.2], [2.47, -4.92, 31.08], [-2.67, -9.71, 29.13], [1.12, -3.14, 28.72], [-1.29, -11.44, 28.3], [3.26, -3.55, 26.56], [-2.73, -9.82, 26.13], [1.09, -3.2, 25.7], [0.39, -4.57, 23.93], [3.28, -3.64, 23.48], [-2.84, -10.01, 22.92], [1.91, -1.64, 19.94], [-4.26, -8.0, 21.15], [3.22, -3.74, 20.24], [0.25, -8.77, 31.88], [3.12, -7.91, 31.2], [1.58, -10.58, 31.08], [1.79, -6.11, 29.13], [0.23, -8.81, 28.72], [3.17, -7.84, 28.3], [2.37, -9.22, 26.56], [1.73, -6.21, 26.13], [0.19, -8.87, 25.7], [-0.65, -10.21, 23.92], [2.28, -9.24, 23.48], [1.69, -6.33, 23.02], [0.85, -7.48, 21.08], [0.32, -4.38, 21.04], [2.22, -9.32, 20.24], [4.71, -5.16, 31.88], [2.23, -13.58, 31.2], [6.04, -6.98, 31.08], [0.89, -11.77, 29.13], [4.69, -5.2, 28.72], [2.28, -13.5, 28.3], [6.83, -5.61, 26.56], [0.83, -11.88, 26.13], [4.66, -5.26, 25.7], [3.9, -6.66, 23.93], [6.77, -5.66, 23.51], [0.75, -11.96, 23.03], [5.49, -3.99, 21.09], [-0.64, -10.21, 20.96], [6.79, -5.96, 20.35], [3.82, -10.83, 31.88], [6.69, -9.97, 31.2], [5.15, -12.64, 31.08], [5.36, -8.17, 29.13], [3.8, -10.87, 28.72], [6.74, -9.9, 28.3], [5.94, -11.28, 26.56], [5.29, -8.27, 26.13], [3.76, -10.93, 25.7], [2.93, -12.21, 23.93], [5.98, -11.32, 23.59], [5.19, -8.45, 22.95], [4.66, -9.45, 19.95], [3.89, -6.66, 20.96], [6.01, -11.29, 20.59], [8.28, -7.22, 31.88], [-4.91, -9.46, 31.2], [-1.1, -2.86, 31.08], [4.46, -13.83, 29.13], [8.26, -7.26, 28.72], [-4.86, -9.38, 28.3], [-0.31, -1.49, 26.56], [4.4, -13.94, 26.13], [8.22, -7.32, 25.7], [7.35, -8.66, 23.99], [-0.37, -1.48, 23.59], [4.38, -13.94, 23.24], [8.95, -5.88, 21.38], [3.1, -12.19, 21.05], [-0.37, -1.45, 20.59]], "relaxed_positions_A": [[0.0, -8.25, 6.52], [-1.78, -7.21, 9.3], [0.0, -8.24, 12.18], [-1.8, -7.23, 15.05], [0.21, -8.09, 17.9], [-1.78, -5.16, 6.52], [7.14, -10.3, 9.3], [-1.78, -5.15, 12.18], [7.12, -10.28, 15.05], [-2.11, -5.2, 18.19], [5.35, -11.34, 6.52], [3.57, -10.3, 9.3], [5.35, -11.33, 12.18], [3.58, -10.31, 14.85], [5.13, -11.52, 17.65], [3.57, -8.25, 6.52], [1.78, -7.21, 9.3], [3.57, -8.24, 12.18], [1.75, -7.19, 14.88], [3.54, -8.2, 17.43], [1.78, -5.16, 6.52], [0.0, -4.12, 9.3], [1.78, -5.15, 12.18], [-0.03, -4.18, 14.96], [1.91, -5.1, 17.74], [0.0, -2.07, 6.52], [8.92, -7.21, 9.3], [0.0, -2.06, 12.18], [8.85, -7.21, 15.03], [-0.13, -2.24, 17.67], [7.14, -8.25, 6.52], [5.35, -7.21, 9.3], [7.14, -8.24, 12.18], [5.35, -7.13, 14.89], [6.75, -8.12, 17.83], [5.35, -5.16, 6.52], [3.57, -4.12, 9.3], [5.35, -5.15, 12.18], [3.58, -4.13, 14.91], [5.33, -4.9, 17.93], [3.57, -2.07, 6.52], [1.78, -1.03, 9.3], [-1.78, -11.33, 12.18], [1.73, -1.06, 14.88], [3.55, -2.09, 17.47], [-3.57, -8.25, 6.52], [5.35, -13.39, 9.3], [-3.57, -8.24, 12.18], [5.39, -13.49, 14.99], [-3.3, -8.51, 17.83], [8.92, -5.16, 6.52], [7.14, -4.12, 9.3], [3.57, -14.42, 12.18], [1.86, -13.36, 15.07], [8.99, -5.41, 18.21], [1.78, -11.34, 6.52], [0.0, -10.3, 9.3], [1.78, -11.33, 12.18], [0.04, -10.25, 14.92], [1.78, -11.17, 17.74], [-3.35, -6.75, 31.65], [-0.48, -5.89, 30.97], [-2.02, -8.56, 30.86], [-1.81, -4.09, 28.91], [-3.37, -6.79, 28.5], [-0.43, -5.82, 28.07], [-1.22, -7.2, 26.34], [-1.87, -4.19, 25.9], [-3.4, -6.85, 25.47], [-4.07, -8.25, 23.74], [-1.19, -7.22, 23.28], [-1.81, -4.17, 23.0], [-2.47, -5.45, 21.14], [7.62, -8.68, 20.94], [-1.49, -7.38, 20.07], [1.11, -3.14, 31.65], [-1.37, -11.56, 30.97], [2.44, -4.96, 30.86], [-2.7, -9.75, 28.91], [1.09, -3.18, 28.5], [-1.32, -11.48, 28.07], [3.24, -3.59, 26.34], [-2.76, -9.86, 25.9], [1.06, -3.24, 25.47], [0.43, -4.58, 23.65], [3.28, -3.65, 23.28], [-2.84, -10.04, 22.7], [1.92, -1.68, 19.74], [-4.27, -7.99, 20.93], [3.26, -3.79, 19.96], [0.22, -8.81, 31.65], [3.09, -7.95, 30.97], [1.55, -10.62, 30.86], [1.76, -6.15, 28.91], [0.2, -8.85, 28.5], [3.14, -7.88, 28.07], [2.34, -9.26, 26.34], [1.7, -6.25, 25.9], [0.17, -8.91, 25.47], [-0.66, -10.2, 23.67], [2.26, -9.25, 23.3], [1.71, -6.37, 22.78], [0.86, -7.47, 20.8], [0.34, -4.43, 20.81], [2.19, -9.33, 19.96], [4.68, -5.2, 31.65], [2.2, -13.62, 30.97], [6.01, -7.02, 30.86], [0.87, -11.81, 28.91], [4.66, -5.24, 28.5], [2.25, -13.54, 28.07], [6.8, -5.65, 26.34], [0.81, -11.92, 25.9], [4.63, -5.3, 25.47], [3.91, -6.66, 23.67], [6.77, -5.64, 23.29], [0.7, -11.96, 22.79], [5.51, -3.98, 20.82], [-0.65, -10.23, 20.71], [6.79, -5.95, 20.13], [3.79, -10.87, 31.65], [6.66, -10.01, 30.97], [5.12, -12.68, 30.86], [5.33, -8.21, 28.91], [3.77, -10.91, 28.5], [6.71, -9.94, 28.07], [5.91, -11.32, 26.34], [5.27, -8.31, 25.9], [3.74, -10.97, 25.47], [2.89, -12.19, 23.66], [5.97, -11.34, 23.38], [5.16, -8.47, 22.74], [4.65, -9.45, 19.72], [3.9, -6.69, 20.73], [6.02, -11.3, 20.34], [8.25, -7.26, 31.65], [-4.94, -9.5, 30.97], [-1.12, -2.9, 30.86], [4.44, -13.87, 28.91], [8.23, -7.3, 28.5], [-4.89, -9.42, 28.07], [-0.33, -1.53, 26.34], [4.38, -13.98, 25.9], [8.2, -7.36, 25.47], [7.33, -8.65, 23.74], [-0.37, -1.49, 23.38], [4.38, -13.92, 23.01], [8.95, -5.86, 21.16], [3.05, -12.19, 20.82], [-0.37, -1.42, 20.35]], "largest_force_eV_per_A": 0.028}, "notes_on_the_results": {"warnings": ["The joined cell has rearranged, moving an atom of Si in YSi₂ by 1.4 Å, and another search could end elsewhere."]}, "run_times": ["structure search with the learned potential PET-MAD and D3 (150 atoms): 137 s on 16 vCPUs (AMD EPYC).", "r²SCAN+rVV10 relaxation of a slab in our DFT code, 3 runs (60 to 150 atoms): 146 to 1,038 s each on 16 vCPUs (Intel Xeon).", "r²SCAN+rVV10 single point of a slab in our DFT code (150 atoms): 423 s on 60 vCPUs (Intel Xeon).", "r²SCAN+rVV10 single point of a slab in our DFT code, 2 runs (60 to 90 atoms): 130 to 216 s each on 16 vCPUs (Intel Xeon)."]}